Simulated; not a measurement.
{"formula": "Ba2RhO3F", "space_group": "P4/nmm", "property": "electric field gradients and quadrupole couplings", "method": {"name": "r²SCAN", "program": "dft", "known_error": "In our tests on 74 crystals, 83 quadrupole couplings of various elements lay typically 10% from the measured ones, and within 25% four times in five, though small ones can be far off."}, "notes": ["The gradients are for atoms at rest. Vzz is the tensor's principal value of largest size. A coupling is the size of eQVzz/h, for the isotope's tabulated quadrupole moment Q (Stone, IAEA, INDC(NDS)-0833, 2021). A site's number counts its element's sites in the structure's order."], "caution": "The crystal's structure or ground state is in some doubt; see the notes after the results.", "values": {"sites": {"Ba1": {"Vzz_1e21_V_per_m2": -2.41, "asymmetry": 0.0, "isotope": "137Ba", "quadrupole_coupling_size_MHz": 13.7, "highest_NQR_line_MHz": 6.87}, "Ba2": {"Vzz_1e21_V_per_m2": -6.0, "asymmetry": 0.0, "isotope": "137Ba", "quadrupole_coupling_size_MHz": 34.3, "highest_NQR_line_MHz": 17.1}, "Rh": {"Vzz_1e21_V_per_m2": 12.9, "asymmetry": 0.0}, "O1": {"Vzz_1e21_V_per_m2": 14.1, "asymmetry": 0.0, "Vzz_axis": "along c (towards a neighbouring Rh)", "isotope": "17O", "quadrupole_coupling_size_MHz": 8.71, "highest_NQR_line_MHz": 2.61}, "O2": {"Vzz_1e21_V_per_m2": 12.1, "asymmetry": 0.6, "Vzz_axis": "at right angles to c (towards a neighbouring Rh)", "isotope": "17O", "quadrupole_coupling_size_MHz": 7.47, "highest_NQR_line_MHz": 2.11}, "F": {"Vzz_1e21_V_per_m2": 1.41, "asymmetry": 0.0}}}, "structure": {"origin_choice": 2, "cell": {"a": 4.052, "c": 13.689}, "sites": [["Ba", "2c", 0.25, 0.25, 0.1063], ["Ba", "2c", 0.25, 0.25, 0.3777], ["Rh", "2c", 0.25, 0.25, 0.7696], ["O", "2c", 0.25, 0.25, 0.9141], ["O", "4f", 0.75, 0.25, 0.2531], ["F", "2c", 0.25, 0.25, 0.58]], "relaxed_in": "r²SCAN", "starting_structure": "a calculated one from the Open Quantum Materials Database"}, "ground_state": {"method": "r²SCAN", "program": "dft", "energy_above_hull_meV_per_atom": 58, "magnetic_order": "none"}, "notes_on_the_results": {"notes": ["By Löwdin's projections, O1's p orbital along the axis of Vzz holds 1.38 electrons, and the two across it 1.76 each on average; O2's p orbital along the axis of Vzz holds 1.47 electrons, and the two across it 1.73 each on average. These counts move charge from anions to cations, so they compare only between sites with like neighbours, and to about 0.03 electron. In our tests such counts followed large changes of a gradient, but not always those of about 10%.", "The remaining notes are on the crystal's structure and ground state.", "In r²SCAN, a gap as narrow as this crystal's is often half the real one, or less."]}, "run_times": {"this_property": ["r²SCAN single point with electric field gradients (14 atoms, 864 k-points): 12 s on 16 vCPUs (AMD EPYC).", "r²SCAN single point with electric field gradients (14 atoms, 392 k-points): 16 s on 4 vCPUs (AMD EPYC).", "r²SCAN single point (14 atoms, 392 k-points): 18 s on 4 vCPUs (AMD EPYC).", "Together these used 5.5 vCPU-minutes."]}}